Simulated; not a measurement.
{"formula": "Na2ZnGeSe4", "space_group": "I-4", "property": "relaxed structure and formation energy", "method": {"name": "r²SCAN+rVV10", "program": "dft"}, "notes": ["A learned potential took the relaxation's first steps, and DFT finished it. No distortion of lower symmetry was looked for, except any that an order of spins or orbitals brings, so the crystal may be unstable against one.", "The hull is built from a list of measured and predicted phases of these elements, in the same method. Most of those were relaxed by a learned potential and then loosely by DFT, which in a few left the potential's cell as it was.", "A label such as Na1 counts that element's sites, in the structure's order.", "The formation energy is relative to bcc Na, hcp Zn, diamond Ge and trigonal Se.", "Our list of phases has no other structure of this formula, so none was compared.", "The gap in r²SCAN+rVV10 is typically 20 to 30% too narrow, by our tests."], "structure": {"cell": {"a": 6.712, "c": 9.108}, "sites": [["Na", "2a", 0, 0, 0], ["Na", "2c", 0, 0.5, 0.25], ["Zn", "2b", 0, 0, 0.5], ["Ge", "2d", 0, 0.5, 0.75], ["Se", "8g", 0.1896, 0.2647, 0.6177]], "relaxed_in": "r²SCAN+rVV10", "before_relaxation": {"source": "a calculated one, made by putting other elements into a structure from the Materials Project or the Crystallography Open Database and relaxing it with the learned potential PET-OMat", "space_group": "I-4", "cell": {"a": 6.704, "c": 9.836}, "sites": [["Na", "2a", 0, 0, 0], ["Na", "2c", 0, 0.5, 0.25], ["Zn", "2b", 0, 0, 0.5], ["Ge", "2d", 0, 0.5, 0.75], ["Se", "8g", 0.189, 0.2635, 0.6201]]}}, "values": {"formation_energy_eV_per_atom": -0.855, "energy_above_hull_meV_per_atom": 20, "cohesive_energy_eV_per_atom": 3.21, "band_gap_eV": 2.15, "gap_is_direct": true, "least_direct_gap_eV": 2.15, "density_g_per_cm3": 4.05, "volume_Å3_per_atom": 25.65, "magnetic_order": "none", "dimensions_of_bonding": 3, "is_polar": false, "nearest_neighbours_Å": {"Ge–Se": 2.36, "Zn–Se": 2.43, "Na–Se": 2.83}, "neighbours": {"Na1": "4 Se at 2.83 Å [NaSe₄, with angles of 98 and 135°]", "Na2": "4 Se at 2.99 Å [NaSe₄, with angles of 99 and 132°]", "Zn": "4 Se at 2.43 Å [ZnSe₄, with angles of 101 and 128°]", "Ge": "4 Se at 2.36 Å [GeSe₄ tetrahedron, angles 105 to 119°]", "Se": "1 Ge at 2.36 Å, 1 Zn at 2.43 Å (Ge–Se–Zn 116°) and 2 Na at 2.83 and 2.99 Å"}, "lowest_mixture_of_other_formulas": [{"formula": "Na2GeSe3", "space_group": "P2_1/c", "share_of_atoms": 0.75, "formation_energy_eV_per_atom": -0.889, "structure_is_from": "the Materials Project"}, {"formula": "ZnSe", "space_group": "F-43m", "share_of_atoms": 0.25, "formation_energy_eV_per_atom": -0.828, "structure_is_from": "the Materials Project"}], "energy_above_that_mixture_meV_per_atom": 20}, "notes_on_the_results": {"notes": ["Through its 4 Se, each Na shares corners with 4 Na (Na–Se–Na 88°), 4 Zn and 4 Ge. Through its 4 Se, Zn shares corners with 8 Na and 4 Ge. Through its 4 Se, Ge shares corners with 8 Na and 4 Zn.", "No moments survive from a start with parallel spins.", "The band gap is direct, at Γ."], "on_the_method": {"known_error": "On compounds with a large volume per atom in our tests, it missed measured formation enthalpies by 0.06 eV per atom and volumes by 1.7% on average. Its competing phases and elements may have used any of our builds. Put on one zero, their energies agreed within 0.13 meV per atom in nine of ten, but about one magnetic run in fifty ended in another state."}}, "run_times": {"relaxation_and_ground_state": ["The learned potential PET-MAD, first guess at the structure, which DFT may not use (8 atoms): 12 s on 4 vCPUs (AMD EPYC).", "r²SCAN+rVV10 single point, 2 runs (8 atoms): 28 s (192 k-points) and 29 s (4×4×4 k-mesh, spin-polarised) on 4 vCPUs (Intel Xeon).", "r²SCAN+rVV10 relaxation (8 atoms, 4×4×4 k-mesh, 6 steps): 12 s on 4 vCPUs (Intel Xeon 6975P-C).", "r²SCAN+rVV10 single point with band energies, 2 runs (8 atoms, 4×4×4 k-mesh): 8 s (bands at 3 k-points) and 11 s (bands at 54 k-points) on 4 vCPUs (Intel Xeon).", "Together these used 6.7 vCPU-minutes."]}}